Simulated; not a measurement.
{"formula": "Li2Mg2PdCuSn2", "space_group": "P-4m2", "property": "electric field gradients and quadrupole couplings", "method": {"name": "r²SCAN", "program": "dft", "known_error": "In our tests on 74 crystals, 83 quadrupole couplings of various elements lay typically 10% from the measured ones, and within 25% four times in five, though small ones can be far off."}, "notes": ["Spin–orbit coupling is left out, which can move the gradients at and beside Sn. In our tests it moved some heavy elements' by next to nothing, and Bi's in Bi₂Se₃ by over half."], "caution": "Some of these results are doubtful; see the notes after them.", "values": {"sites": null}, "structure": {"cell": {"a": 4.549, "c": 6.417}, "sites": [["Li", "1a", 0, 0, 0], ["Li", "1c", 0.5, 0.5, 0.5], ["Mg", "2g", 0, 0.5, 0.2465], ["Pd", "1b", 0.5, 0.5, 0], ["Cu", "1d", 0, 0, 0.5], ["Sn", "2g", 0, 0.5, 0.7441]], "relaxed_in": "r²SCAN", "starting_structure": "a calculated one from the Open Quantum Materials Database"}, "ground_state": {"method": "r²SCAN", "program": "dft", "energy_above_hull_meV_per_atom": 6, "magnetic_order": "none"}, "notes_on_the_results": {"notes": ["The gradients are for atoms at rest. Vzz is the tensor's principal value of largest size, in 10²¹ V/m², and η its asymmetry. C_Q is the size of eQVzz/h, for ⁶³Cu, which has spin 3/2 and Q = −220 mb (Stone, IAEA, INDC(NDS)-0833, 2021). A site's number counts its element's sites in the structure's order. None is given as a value, since a gradient at Cu didn't settle.", "The gradient at Cu didn't settle, since its Vzz of about −0.16 changes by 0.06 on a coarser mesh of k-points.", "Vzz at other sites: Li1 +0.02, Li2 −0.02, Mg −0.54 (with η = 0.95, so of unsure sign), Pd +0.32, Sn +2.00.", "At another element's site that isn't called unsure, a coarser mesh of k-points may change the gradient by up to a quarter, or by 0.04 × 10²¹ V/m² where it is small."]}, "run_times": {"this_property": ["r²SCAN single point with electric field gradients (8 atoms, 2,916 k-points): 30 s on 16 vCPUs (Intel Xeon).", "r²SCAN single point with electric field gradients (8 atoms, 1,372 k-points): 34 s on 4 vCPUs (Intel Xeon).", "Together these used 10 vCPU-minutes."]}}